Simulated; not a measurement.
{"defect": "interstitial Na", "place": "1.3 Å into the amorphous HfO₂ from interface 2, amorphous InGa₃Zn₂O₈ over amorphous HfO₂", "stack": "amorphous HfO₂ on amorphous InGa₃Zn₂O₈", "series": ["an interstitial at one place by the interface (at atom O125) in a stack of amorphous HfO₂ on amorphous InGa₃Zn₂O₈, by its element"], "model": "The clean cell has 260 atoms and is 11.0 × 11.0 Å in the plane. It repeats 14 Å of amorphous InGa₃Zn₂O₈ and 12 Å of amorphous HfO₂, with no vacuum. The periodic stack has 14 Å of amorphous InGa₃Zn₂O₈ and 12 Å of amorphous HfO₂, with two abrupt interfaces and no hydrogen. Both glasses were melted and quenched together, with walls to keep their cations from mixing, on the learned potential NEP89, and then annealed on the learned potential PET-MAD, while a restraint kept the layers from polarising along the normal. This one was chosen from 8 that r²SCAN relaxed, by their energies, gaps, built-in fields and odd coordinations. It was quenched as InGaZnO₄, and Ga then replaced half of the In, evenly in depth and on the sites with fewer neighbours. r²SCAN aged it by keeping whichever of 601 local disturbances lowered it, and relaxed its atoms and its period at a fixed area. The glass rearranged on that replacement, with atoms moving by up to 2.3 Å, so a site may have other neighbours than in the InGaZnO₄ stack. It is one model of many possible local structures.", "method": "Plane-wave PAW DFT in our DFT code, with waves that fade out about a cutoff of 510 eV and end at 561, the one k-point (¼, ¼, ¼) and 0.01 eV of Gaussian smearing. The meta-GGA r²SCAN and the screened hybrid HSE06 each relaxed all the atoms, at a fixed lattice. The learned potential PET-MAD, which knows no charge, relaxed 82 starts near this site and proposed 26 forms. Rough neutral single points, and then the relaxed states' orbitals, suggested which charges could be stable with the Fermi level between about -0.2 and 4.5 eV on HSE06's scale below. No charge past ±4 was tried, nor past ±2 in a cell that differs from the clean one only by an O atom or an added H. r²SCAN relaxed the likeliest forms, and some that were built by rule, with the charge +1 or 0. In each charge that it held, it also relaxed any new form among the lowest two that another learned potential found from those forms and 32 or more distortions. That search had two rounds, whose starts and forms are counted together, repeats included. The second had more and other distortions, and handed up to twice as many forms to r²SCAN. HSE06 relaxed the lowest of them and further starts, with the charge +1 or 0. Each charge's lowest state was then solved again, in every functional, with a free spin and a search for lower electronic states. A charge counts only if it stays at the defect. Its periodic images are removed by this study's own solution of Komsa and Pasquarello's model, with a Gaussian charge and a fitted dipole between layers of calculated permittivity, lined up at the far atoms. As a check, HSE06 relaxed each state again in a cell of twice the area, without that search. A layer's band edges are calculated apart, in the same functional on a k-mesh, and lined up by the potential at its inner atoms. They are the bulk material's, and lack a thin layer's confinement, though a monolayer's are those of the lone sheet. A crystal's have r²SCAN's shift from spin–orbit coupling, which nothing else has, and a glass's lie in the tails of its bands. No energy has vibrations or temperature.", "known_errors": "Against 10 measured levels of dangling bonds at Si and SiC under SiO₂, HSE06 was 0.58 eV off on average (28% of the gap). That failed our check, as it did no better between like cases than predicting no change. On Si its +1/0 levels were on average 0.31 eV too low (28%), and its 0/−1 levels 0.13 eV too high (12%). On SiC those of a C adatom over a second-layer C, which may not be the measured centre, were 2.01 eV too high (62%). Against 46 measured levels of main-group defects in bulk crystals, placed in the middle of such stacks' channels, HSE06 gave a value for 43, and was 0.13 eV off on average (7% of the gap). That missed our marks, but beat predicting no change between like cases. Against 24 measured levels of transition metals placed likewise, HSE06 was 0.18 eV off on average (13% of the gap). That passed our check. Against 9 measured levels in insulators, which are less surely assigned, HSE06 gave a value for 7, and was 0.54 eV off on average (8% of the insulator's calculated gap), mostly too low. That missed our marks, but beat predicting no change between like cases. Against 36 measured valence offsets at insulators, HSE06 was 0.73 eV off on average (36% of their size), mostly too low. That missed our marks, but beat predicting no change between like cases. HSE06's isotropic hyperfine couplings were a median of 22% from 9 measured ones. That missed our marks, but beat predicting no change between like cases. A 4×4 k-mesh moved r²SCAN's formation energies of seven defects by up to 0.03 eV (about 1%) in a stack on Si that is 12 Å wide, and a Si vacancy's by 0.18 eV (about 5%) in one of 11 Å. The search for forms had one round unless the method says two, and it can miss a lower one, above all in a glass. After one round, a harder search put some charge over 0.1 eV lower in r²SCAN in 18 of 70 random defects, by 0.55 eV on average (19% of those formation energies) and up to 1.3. After two, a third round did so in 8 of 50 others, by 0.47 eV on average (23% of those formation energies) and up to 1.0. A state with fewer than two unpaired electrons had our DFT code's light search for lower electronic states, and its standard one lowered none of 180 such states. In 139 defects, VASP's r²SCAN levels on the same structures differed by 0.02 eV on average (0.8% of the first layer's HSE06 gap).", "notes": ["In HSE06 these atoms have left their sites in the clean stack, by up to 1.6 Å: in charge +1, Hf151. The energies and levels of such a charge include that rearrangement.", "None of the other charges that were tried gave HSE06 a deep level in that range. This cell can't show a shallow level.", "The defect may have further levels in its own layer's wider gap, since a charge whose orbital lies in the bands of amorphous InGa₃Zn₂O₈ can't be kept on it here.", "In HSE06 the valence band of amorphous HfO₂ reaches into the gap of amorphous InGa₃Zn₂O₈, to 0.07 eV, so a level or a Fermi level under that lies in that band."], "conventions": "Edges, levels and orbitals count from each functional's own valence edge of amorphous InGa₃Zn₂O₈, where that layer comes nearest to the defect. A formation energy has the Fermi level there, and exchanges atoms with bcc Na. A solid element has its r²SCAN structure, a dense k-mesh, and no spin unless it's Cr, Mn, Fe, Co or Ni. A hybrid's energy for a metal is a doubtful zero, as the program often warned there of an unstable state, and its search lowered Co and Ni by 0.1 to 0.3 eV an atom. Atoms keep their numbers in the clean stack. The near atoms' places count from the defect's centre, with z across the layers. Each is at its periodic image nearest that, so a bond may cross the cell's edge. An IAO charge is an atom's charge in our DFT code's intrinsic atomic orbitals.", "band_edges_eV": {"HSE06": {"amorphous InGa₃Zn₂O₈": {"valence": 0.0, "conduction": 2.86}, "amorphous HfO₂": {"valence": 0.07, "conduction": 5.63}}, "HISS": {"amorphous InGa₃Zn₂O₈": {"valence": 0.0, "conduction": 3.81}, "amorphous HfO₂": {"valence": 0.14, "conduction": 6.5}}, "TASK": {"amorphous InGa₃Zn₂O₈": {"valence": 0.0, "conduction": 2.71}, "amorphous HfO₂": {"valence": -0.08, "conduction": 5.24}}, "r²SCAN": {"amorphous InGa₃Zn₂O₈": {"valence": 0.0, "conduction": 1.71}, "amorphous HfO₂": {"valence": -0.06, "conduction": 4.38}}}, "lowest held charges as the Fermi level rises through the gap of amorphous InGa₃Zn₂O₈": {"HSE06": ["+1"], "HISS": ["+1"], "TASK": ["+1"], "r²SCAN": ["+1"]}, "charge_states": [{"charge": "+1", "formation_energy_eV": {"HSE06": -3.59, "HISS": -4.42, "r²SCAN": -2.9}, "in_HSE06": {"net_spin_moment_mu_B": 0, "atoms": [{"atom": "Na261", "bonds_angstrom": {"O106": 2.257, "O100": 2.28, "O125": 2.286, "O192": 2.324, "O61": 2.544}, "iao_charge": 0.77}, {"atom": "O64", "bonds_angstrom": {"Hf146": 2.103, "Hf159": 2.168, "Hf173": 2.218}, "bond_angles_degrees": [95.6, 97.8, 154.2], "iao_charge": -0.82, "iao_charge_in_the_clean_stack": -0.82}, {"atom": "Hf180", "bonds_angstrom": {"O87": 2.063, "O139": 2.066, "O199": 2.078, "O239": 2.09, "O92": 2.158, "O246": 2.255}, "iao_charge": 1.61, "iao_charge_in_the_clean_stack": 1.6}, {"atom": "O89", "bonds_angstrom": {"Hf172": 2.088, "Hf147": 2.102, "Hf174": 2.435}, "bond_angles_degrees": [97.6, 130.0, 130.7], "iao_charge": -0.82, "iao_charge_in_the_clean_stack": -0.81}, {"atom": "Hf173", "bonds_angstrom": {"O139": 2.021, "O136": 2.029, "O229": 2.076, "O210": 2.116, "O64": 2.218, "O243": 2.309}, "iao_charge": 1.54, "iao_charge_in_the_clean_stack": 1.55}, {"atom": "O106", "bonds_angstrom": {"Hf142": 2.058, "Hf155": 2.177, "Hf162": 2.225, "Na261": 2.257}, "bond_angles_degrees": [85.6, 93.7, 96.2, 102.8, 110.5, 150.1], "iao_charge": -0.85, "iao_charge_in_the_clean_stack": -0.8}, {"atom": "Hf151", "bonds_angstrom": {"O200": 1.932, "O111": 2.048, "O100": 2.058, "O205": 2.089, "O207": 2.15, "O241": 2.433}, "iao_charge": 1.51, "iao_charge_in_the_clean_stack": 1.57}, {"atom": "O109", "bonds_angstrom": {"Zn60": 1.929, "Hf171": 1.951, "Hf170": 2.103}, "bond_angles_degrees": [95.5, 120.8, 141.7], "iao_charge": -0.91, "iao_charge_in_the_clean_stack": -0.94}], "new_bonds_angstrom": {"O61–Na261": 2.54, "O64–Hf173": 2.22, "O89–Hf174": 2.44, "O100–Na261": 2.28, "O106–Hf162": 2.23, "O106–Na261": 2.26, "O125–Na261": 2.29, "Hf151–O205": 2.09, "Hf151–O241": 2.43, "Hf154–O214": 2.32, "O192–Na261": 2.32}, "broken_bonds_angstrom": {"O64–Hf180": 2.96, "O89–Hf173": 2.86, "O106–Hf151": 4.2, "O109–Hf147": 3.25, "Hf151–O192": 3.79, "Hf154–O200": 3.37}, "largest_move_of_a_host_atom_angstrom": {"within 5 Å": 1.59, "beyond": 0.57}, "included_correction_for_periodic_images_eV": -0.01, "near_atoms_angstrom": {"Na261": [0.0, 0.0, 0.0], "O106": [-1.96, -0.23, -1.1], "O100": [1.68, 0.59, -1.43], "O125": [-1.65, 0.94, 1.28], "O192": [-0.57, -2.03, 0.98], "O61": [1.74, 0.98, 1.58], "O200": [0.17, -1.58, -2.26], "Hf151": [2.02, -1.41, -1.73], "Hf155": [-2.57, -1.46, 0.6], "Hf150": [2.4, 1.94, 0.0], "O219": [-1.2, 2.46, -1.77], "In39": [-0.23, 2.17, 2.43], "Hf162": [-2.78, 1.68, -0.32], "O207": [3.05, -1.21, 0.15], "O225": [0.74, 3.17, 0.87], "In32": [-0.29, -1.54, 3.15], "Hf142": [-1.78, -1.61, -2.62], "O111": [1.52, -3.17, -0.8], "O241": [1.97, -0.81, -4.09], "O87": [-1.44, -0.65, -4.48], "O205": [3.28, -2.82, -2.62], "O199": [-3.73, -1.57, -3.61], "O92": [-2.94, 1.62, -4.81], "Hf180": [-3.32, -0.45, -5.31], "O246": [-5.26, 0.47, -4.63], "O239": [-2.59, -1.87, -6.66], "O139": [-3.9, 0.69, -6.93], "O243": [4.58, 1.25, -6.77], "Hf172": [2.95, 2.42, -7.47], "Hf170": [0.01, 0.37, -8.54], "Hf159": [4.9, -3.51, -6.37], "Hf171": [2.58, -2.04, -8.41], "O64": [-5.19, -1.73, -7.21], "Hf146": [-3.72, -2.69, -8.37], "O109": [1.32, -0.98, -9.47], "Hf173": [-5.2, 0.15, -8.39], "O136": [4.08, -0.65, -9.11], "O229": [-3.78, -0.94, -9.44], "O89": [4.2, 2.4, -9.14], "O210": [-4.22, 1.45, -9.74], "Hf147": [2.79, 1.71, -10.54], "Hf174": [-4.6, 3.41, -9.47], "Zn60": [0.45, -0.94, -11.19]}}, "change of HSE06's formation energy in a cell of twice the area, eV": -0.05, "higher_forms_without_the_electronic_search": {"HSE06": [{"eV_higher": 0.06, "net_spin_moment_mu_B": 0, "new_bonds_angstrom": {"Ga14–O121": 1.94, "Zn49–O99": 2.06, "Zn54–O96": 2.15, "Zn54–O236": 2.23, "O61–Na261": 2.3, "O100–Na261": 2.41, "O106–Hf162": 2.05, "O106–Na261": 2.36, "O125–Na261": 2.33, "Hf141–O192": 2.22, "Hf142–O192": 2.36, "Hf151–O205": 2.03, "Hf151–O241": 2.66, "Hf152–O230": 2.2, "Hf154–O214": 2.43, "Hf175–O189": 2.2, "O230–Na261": 2.29}, "broken_bonds_angstrom": {"Ga14–O115": 3.03, "Ga14–O236": 2.34, "In32–O192": 4.52, "Zn44–O230": 3.21, "Zn49–O96": 3.21, "Zn50–O230": 3.33, "Zn54–O103": 3.31, "Zn59–O121": 2.73, "O99–Hf162": 3.58, "O106–Hf151": 3.8, "O109–Hf147": 2.98, "Hf151–O192": 3.73, "Hf154–O200": 2.96}}], "r²SCAN": [{"eV_higher": 0.11, "net_spin_moment_mu_B": 0, "new_bonds_angstrom": {"Ga14–O121": 1.94, "Zn49–O99": 2.07, "Zn54–O96": 2.14, "Zn54–O236": 2.2, "O61–Na261": 2.3, "O100–Na261": 2.39, "O106–Hf162": 2.05, "O106–Na261": 2.35, "O125–Na261": 2.34, "Hf141–O192": 2.22, "Hf142–O192": 2.37, "Hf151–O205": 2.04, "Hf151–O241": 2.62, "Hf152–O230": 2.19, "Hf154–O214": 2.44, "Hf166–O221": 2.36, "Hf175–O189": 2.21, "O230–Na261": 2.29}, "broken_bonds_angstrom": {"Ga14–O115": 2.99, "Ga14–O236": 2.41, "In32–O192": 4.52, "Zn44–O230": 3.22, "Zn49–O96": 3.19, "Zn50–O230": 3.35, "Zn54–O103": 3.31, "Zn59–O121": 2.68, "O99–Hf162": 3.56, "O106–Hf151": 3.81, "O109–Hf147": 3.0, "Hf151–O192": 3.74, "Hf154–O200": 2.93}}, {"eV_higher": 0.52, "net_spin_moment_mu_B": 0, "new_bonds_angstrom": {"In32–O233": 2.15, "O61–Na261": 2.32, "O100–Na261": 2.47, "O106–Hf162": 2.36, "O106–Na261": 2.41, "O125–Na261": 2.21, "Hf151–O205": 2.1, "Hf175–O189": 2.71, "O192–Na261": 2.26, "O230–Na261": 2.55}, "broken_bonds_angstrom": {"Ga6–O93": 2.78, "In32–O192": 3.55, "Zn44–O230": 2.88, "Zn50–O96": 2.55, "Zn54–O103": 2.84, "O67–Hf145": 3.31, "O106–Hf151": 3.6, "O125–Hf155": 3.28, "Hf175–O205": 2.86}}, {"eV_higher": 0.78, "net_spin_moment_mu_B": 0, "new_bonds_angstrom": {"O100–Na261": 2.2, "O106–Na261": 2.18, "O125–Na261": 2.15, "O219–Na261": 2.15, "O225–Na261": 2.45}}, {"eV_higher": 1.12, "net_spin_moment_mu_B": 0, "new_bonds_angstrom": {"Ga7–O181": 2.0, "In32–Na261": 2.83, "In39–O204": 2.15, "In39–Na261": 2.75, "O61–Na261": 2.2, "O70–Na261": 2.45, "O125–Na261": 2.22, "O192–Na261": 2.43, "O225–Na261": 2.53}, "broken_bonds_angstrom": {"Ga7–O224": 2.65, "In39–O61": 3.83, "In39–O181": 3.19}}, {"eV_higher": 1.17, "net_spin_moment_mu_B": 0, "new_bonds_angstrom": {"In32–Na261": 3.0, "In39–O204": 2.3, "In39–Na261": 2.79, "O61–Na261": 2.25, "O70–Na261": 2.68, "O100–Na261": 2.65, "O125–Na261": 2.13, "Hf151–Na261": 2.81, "O192–Na261": 2.46, "O225–Na261": 2.57}, "broken_bonds_angstrom": {"In39–O61": 3.37, "In39–O125": 2.91}}]}}], "charges_tried_and_not_held": {"HSE06": {"0": "an electron lay in the stack's own empty states, wholly or in part"}, "r²SCAN": {"0": "an electron lay in the stack's own empty states, wholly or in part"}}, "agreement_of_the_functionals": {"formation_energies_of_one_sign": "1 of 1"}, "run_times": ["r²SCAN relaxation in our DFT code (260 atoms): 227 s on 16 vCPUs (AMD EPYC).", "search of the defect's forms with the learned potential PET-MAD, 2 runs (261 atoms): 371 to 567 s each on 16 vCPUs (Intel Xeon).", "r²SCAN single point with a search for lower states in our DFT code (260 atoms): 201 s on 32 vCPUs (AMD EPYC).", "r²SCAN rough single points on the proposed forms in our DFT code, 4 runs (261 atoms): 66 to 272 s each on 16 vCPUs (AMD EPYC 9755).", "r²SCAN relaxation in our DFT code, 14 runs (260 to 261 atoms): 14 to 24 s each on one H100.", "relaxations with a learned potential, and not DFT, 2 runs (261 atoms): 12 to 27 s each on one shared H100.", "r²SCAN single point with a search for lower states in our DFT code, 2 runs (261 atoms): 21 to 23 s each on one H100.", "HSE06 relaxation in our DFT code (260 atoms): 405 s on 32 vCPUs (AMD EPYC).", "HSE06 single point with a search for lower states in our DFT code (260 atoms): 1,134 s on 32 vCPUs (AMD EPYC).", "HSE06 relaxation in our DFT code, 4 runs (261 to 521 atoms): 21 to 69 s each on one H100.", "HSE06 single point with a search for lower states in our DFT code (261 atoms): 66 s on one H100.", "HISS single point with a search for lower states in our DFT code (261 atoms): 84 s on one H100.", "HISS single point with a search for lower states in our DFT code (260 atoms): 1,857 s on 32 vCPUs (Intel Xeon).", "TASK single point with a search for lower states in our DFT code (261 atoms): 19 s on one H100.", "TASK single point with a search for lower states in our DFT code (260 atoms): 219 s on 32 vCPUs (AMD EPYC).", "HSE06 relaxation in our DFT code (520 atoms): 54 s on one H200."]}